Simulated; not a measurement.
{"formula": "La3IrGa3Sn2", "space_group": "P-62m", "property": "Mössbauer parameters", "of": {"nucleus": "119Sn"}, "method": {"name": "r²SCAN", "program": "dft", "known_error": "In our tests its isomer shifts missed 27 measured ones by 0.12 mm/s on average, and its splittings were typically a quarter off, and too large for tin(II)."}, "notes": ["The parameters are for atoms at rest. Velocities are for the γ ray of 23.87 keV. The splitting has the sign of eQVzz, for the excited level's tabulated quadrupole moment Q of −132 mb (Stone, IAEA, INDC(NDS)-0833, 2021).", "The isomer shift is against CaSnO₃ or SnO₂, from the density at the nucleus by a straight line that is fitted to the measured shifts of 27 sites. How well it ranks similar crystals hasn't been tested.", "Spin–orbit coupling is left out, which can move the gradients at and beside Ir and Sn. In our tests it moved some heavy elements' by next to nothing, and Bi's in Bi₂Se₃ by over half."], "values": {"sites": {"Sn": {"isomer_shift_mm_per_s": 2.02, "quadrupole_splitting_mm_per_s": 1.89, "Vzz_1e21_V_per_m2": -22.8, "asymmetry": 0, "Vzz_axis": "along c"}}}, "structure": {"cell": {"a": 7.574, "c": 4.494}, "sites": [["La", "3f", 0.387, 0, 0], ["Ir", "1a", 0, 0, 0], ["Ga", "3g", 0.7885, 0, 0.5], ["Sn", "2d", "1/3", "2/3", 0.5]], "relaxed_in": "r²SCAN", "starting_structure": "a guess, made by putting other elements into a known structure and scaling its cell"}, "ground_state": {"method": "r²SCAN", "program": "dft", "energy_above_hull_meV_per_atom": 81, "magnetic_order": "none"}, "notes_on_the_results": {"notes": ["By Löwdin's projections, Sn's valence shell holds 1.32 s and 2.88 p electrons, of which the p orbital along the axis of Vzz holds 1.11 electrons, and the two across it 0.88 each on average. These counts move charge from anions to cations, so they compare only between sites with like neighbours, and to about 0.03 electron. In our tests such counts followed large changes of a gradient, but not always those of about 10%. In a few test crystals an s electron was worth about +3.6 mm/s of shift, and a p electron −0.4."]}, "run_times": {"this_property": ["r²SCAN single point with electric field gradients (9 atoms, 2,178 k-points): 23 s on 16 vCPUs (AMD EPYC).", "r²SCAN single point with electric field gradients (9 atoms, 1,134 k-points): 52 s on 4 vCPUs (AMD EPYC).", "r²SCAN single point (9 atoms, 539 k-points): 40 s on 4 vCPUs (AMD EPYC).", "Together these used 12 vCPU-minutes."]}}